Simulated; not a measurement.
{"formula": "NbFe4Ni", "space_group": "F-43m", "property": "magnetocrystalline anisotropy and orbital moments", "method": {"name": "r²SCAN with spin–orbit coupling, by second variation with a local stand-in for r²SCAN's exchange–correlation kernel in the spins' response", "program": "dft", "known_error": "We haven't tested its orbital moments against measurements."}, "notes": ["Orbital moments are means over a site's atoms, within atomic spheres, in second variation, and positive where parallel to the atom's spin.", "The finest k-mesh has 512 points, with 54 empty bands and a smearing of 0.1 eV.", "The remaining notes are on the crystal's structure and ground state.", "r²SCAN puts the magnetic metals Cr, Fe and Co too low in energy beside many of their compounds, so one that has been made can seem unstable, most of all where that element is among its competing phases.", "r²SCAN can give a metal moments that are too large, or that the real one lacks, and can choose the wrong order."], "values": {"anisotropy_constant_MJ_per_m3": null, "spin_magnetisation_T": 1.4, "orbital_moments_μB": {"spins along a": {"Nb": -0.03, "Fe": 0.046, "Ni": 0.085}}}, "structure": {"cell": {"a": 6.713}, "sites": [["Nb", "4a", 0, 0, 0], ["Fe", "16e", 0.6254, 0.6254, 0.6254], ["Ni", "4c", 0.25, 0.25, 0.25]], "relaxed_in": "r²SCAN", "starting_structure": "a calculated one from the Alexandria database"}, "ground_state": {"method": "r²SCAN", "program": "dft", "energy_above_hull_meV_per_atom": 123, "magnetic_order": "ferrimagnetic"}, "notes_on_the_results": {"notes": ["Spin–orbit coupling is added to the collinear state by second variation. In r²SCAN the spin moments within atomic spheres are Nb −0.80, Fe 2.47, Ni 0.70 μB.", "The crystal and its order are cubic, so to second order in the coupling no direction is favoured. The fourth-order constant that is left isn't calculated. In a metal it is usually some hundredths of a MJ/m³, but can be much more where an atom has a large orbital moment."]}, "run_times": {"this_property": ["r²SCAN single point with force-theorem magnetic anisotropy (6 atoms, 8×8×8 k-mesh, spin-polarised): 41 s on 4 vCPUs (AMD EPYC)."]}}